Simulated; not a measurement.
{"formula": "CaLaAgAl", "space_group": "F-43m", "property": "plasma frequency and Fermi velocity", "method": {"name": "r²SCAN", "program": "The DFT code and BoltzTraP2 26.3.1", "known_error": "In our tests on 28 metals, its plasma frequencies missed the measured ones by 13% in the median and were mostly too high, most of all in the magnets Fe and FeSn, at 1.7 and 2.6 times the measured."}, "notes": ["BoltzTraP2 interpolated the bands from 165 irreducible k-points. The sums over the Fermi surface are at 300 K, without spin–orbit coupling. The plasma frequency is Drude's, unscreened. All electrons are taken to have one mean free path λ, which isn't calculated. Correlations that make electrons heavier are left out."], "values": {"plasma_frequency_eV": 4.04, "rms_fermi_velocity_1e5_m_per_s": 4.8, "resistivity_times_mean_free_path_1e-16_ohm_m2": 15.6}, "structure": {"cell": {"a": 7.549}, "sites": [["Ca", "4a", 0, 0, 0], ["La", "4b", 0.5, 0.5, 0.5], ["Ag", "4c", 0.25, 0.25, 0.25], ["Al", "4d", 0.75, 0.75, 0.75]], "relaxed_in": "r²SCAN", "starting_structure": "a calculated one from the Alexandria database"}, "ground_state": {"method": "r²SCAN", "program": "dft", "energy_above_hull_meV_per_atom": 73, "magnetic_order": "none"}, "notes_on_the_results": {"notes": ["On their own k-mesh, these sums have 0.73 states per eV and atom at the Fermi level."]}, "run_times": {"this_property": ["r²SCAN single point with band energies, 5 runs (4 atoms, 432 k-points): from 5 s (bands at 35 k-points) to 28 s (bands at 320 k-points) on 4 vCPUs (AMD EPYC), summing to 86 s.", "BoltzTraP2, band interpolation and Boltzmann transport, 3 runs (4 atoms): from 4 s (3 bands, 35 irreducible k-points) to 6 s (4 bands, 72 irreducible k-points) on 4 vCPUs (AMD EPYC), summing to 15 s.", "Together these used 6.7 vCPU-minutes."]}}